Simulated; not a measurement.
{"formula": "Sc2Ge", "space_group": "Pnma", "property": "electric field gradients and quadrupole couplings", "method": {"name": "r²SCAN", "program": "dft", "known_error": "In our tests on 74 crystals, 83 quadrupole couplings of various elements lay typically 10% from the measured ones, and within 25% four times in five, though small ones can be far off."}, "notes": ["The gradients are for atoms at rest. Vzz is the tensor's principal value of largest size. A coupling is the size of eQVzz/h, for the isotope's tabulated quadrupole moment Q (Stone, IAEA, INDC(NDS)-0833, 2021). A site's number counts its element's sites in the structure's order."], "caution": "Some of these results are doubtful; see the notes after them.", "structure": {"cell": {"a": 6.173, "b": 4.231, "c": 9.273}, "sites": [["Sc", "4c", 0.0621, 0.25, 0.2081], ["Sc", "4c", 0.1677, 0.25, 0.5444], ["Ge", "4c", 0.2157, 0.25, 0.8631]], "relaxed_in": "r²SCAN", "starting_structure": "a calculated one from the Open Quantum Materials Database"}, "values": {"sites": {"Sc1": {"Vzz_1e21_V_per_m2": -2.37, "asymmetry": 0.42, "Vzz_axis": "at 49° to its shortest bond (to Ge)", "isotope": "45Sc", "quadrupole_coupling_size_MHz": 12.6, "highest_NQR_line_MHz": 2.66}, "Sc2": {"Vzz_1e21_V_per_m2": 3.63, "asymmetry": 0.88, "Vzz_axis": "at 84° to its shortest bond (to Ge)", "isotope": "45Sc", "quadrupole_coupling_size_MHz": 19.3, "highest_NQR_line_MHz": 3.8}, "Ge": {"Vzz_1e21_V_per_m2": 7.83, "asymmetry": 0.69, "isotope": "73Ge", "quadrupole_coupling_size_MHz": 37.1, "highest_NQR_line_MHz": 5.94}}}, "ground_state": {"method": "r²SCAN", "program": "dft", "energy_above_hull_meV_per_atom": 81, "magnetic_order": "none"}, "notes_on_the_results": {"notes": ["At Ge, a coarser mesh of k-points may change the gradient by up to a quarter, or by 0.04 × 10²¹ V/m² where it is small.", "Where the asymmetry is near 1, Vzz's sign and axis say little."]}, "run_times": {"this_property": ["r²SCAN single point with electric field gradients (12 atoms, 770 k-points): 16 s on 16 vCPUs (AMD EPYC).", "r²SCAN single point with electric field gradients (12 atoms, 360 k-points): 33 s on 4 vCPUs (AMD EPYC).", "Together these used 6.5 vCPU-minutes."]}}